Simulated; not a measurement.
{"formula": "K2LaIO6", "space_group": "Fm-3m", "property": "Bader charges", "method": {"name": "r²SCAN, with Bader's analysis of the density", "program": "our DFT code", "known_error": "In our tests on over 100 crystals, our DFT code's and VASP's mean charges of an element differed by 0.01 e in the median, and by about 0.3 e at most, in perchlorates, where our DFT code's match a calculation with all the electrons."}, "notes": ["A Bader charge is not an oxidation state: in a salt it's usually smaller, and in an alloy it also counts how the atoms share the space.", "Our own script averages the atoms' charges, and gives any maximum of the density on a bond between two like atoms of a non-metal or metalloid to those atoms.", "The values leave out spin–orbit coupling.", "The remaining notes are on the crystal's structure and ground state.", "The gap in r²SCAN is typically 20 to 30% too narrow, by our tests."], "values": {"mean_charges_e": {"K": 0.86, "La": 2.2, "I": 3.68, "O": -1.27}, "mean_basin_volumes_Å3": {"K": 18.2, "La": 18.2, "I": 8.3, "O": 15.0}}, "structure": {"cell": {"a": 8.495}, "sites": [["K", "8c", 0.25, 0.25, 0.25], ["La", "4a", 0, 0, 0], ["I", "4b", 0.5, 0.5, 0.5], ["O", "24e", 0.2783, 0, 0]], "relaxed_in": "r²SCAN", "starting_structure": "a calculated one from the Alexandria database"}, "ground_state": {"method": "r²SCAN", "program": "our DFT code", "energy_above_hull_meV_per_atom": 0, "magnetic_order": "none"}, "run_times": {"this_property": ["Our DFT code, r²SCAN single point with Bader charges (10 atoms, 6×6×6 k-mesh): 17 s on 4 vCPUs (Intel Xeon)."]}}